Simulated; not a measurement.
{"formula": "C6H4N3Cl", "space_group": "P-1", "property": "relaxed structure and formation energy", "method": {"name": "r²SCAN+rVV10", "program": "dft", "known_error": "On molecular and organic crystals with hydrogen in our tests, none with a Hubbard U, it put 14 formation energies 0.1 eV per atom below their measured enthalpies, and made volumes 5% too small, on average. Its competing phases and elements may have used any of our builds. Put on one zero, their energies agreed within 0.13 meV per atom in nine of ten, but about one magnetic run in fifty ended in another state."}, "notes": ["A learned potential took the relaxation's first steps, and DFT finished it. No distortion of lower symmetry was looked for, except any that an order of spins or orbitals brings, so the crystal may be unstable against one.", "The hull is built from a list of measured and predicted phases of these elements, in the same method. Most of those were relaxed by a learned potential and then loosely by DFT, which in a few left the potential's cell as it was.", "The formation energy leaves out zero-point energy, which matters with so much hydrogen.", "The cohesive energy is relative to free atoms, and not to free molecules.", "An organic compound can lie far above the hull and still keep, since its bonds change only over high barriers.", "A label such as C1 counts that element's sites, in the structure's order.", "The formation energy is relative to graphite, H₂ molecules, N₂ molecules and Cl₂ molecules.", "In a crystal of molecules, the gap in r²SCAN+rVV10 was typically 35 to 45% narrower than by G₀W₀ in our tests."], "structure": {"cell": {"a": 6.315, "b": 6.939, "c": 7.907, "alpha": 63.94, "beta": 71.03, "gamma": 70.49}, "sites": [["C", "2i", 0.0924, 0.2063, 0.2582], ["C", "2i", 0.0934, 0.7073, 0.2718], ["C", "2i", 0.1149, 0.2597, 0.7712], ["C", "2i", 0.1718, 0.7249, 0.9813], ["C", "2i", 0.2012, 0.2138, 0.0763], ["C", "2i", 0.2666, 0.7285, 0.7934], ["H", "2i", 0.1218, 0.6943, 0.4046], ["H", "2i", 0.1933, 0.1754, 0.3589], ["H", "2i", 0.3842, 0.2001, 0.0176], ["H", "2i", 0.452, 0.6976, 0.745], ["N", "2i", 0.0663, 0.2471, 0.9569], ["N", "2i", 0.1396, 0.7638, 0.6754], ["N", "2i", 0.2686, 0.6981, 0.119], ["Cl", "2i", 0.3881, 0.2349, 0.6408]], "relaxed_in": "r²SCAN+rVV10", "before_relaxation": {"source": "a measured one from the Crystallography Open Database", "space_group": "P-1", "cell": {"a": 6.376, "b": 7.08, "c": 7.992, "alpha": 63.81, "beta": 70.83, "gamma": 70.16}, "sites": [["C", "2i", 0.0925, 0.2088, 0.2572], ["C", "2i", 0.0951, 0.7098, 0.2675], ["C", "2i", 0.11, 0.2591, 0.773], ["C", "2i", 0.1709, 0.7259, 0.9801], ["C", "2i", 0.1998, 0.2158, 0.0747], ["C", "2i", 0.2642, 0.7289, 0.7932], ["H", "2i", 0.1134, 0.6966, 0.3858], ["H", "2i", 0.184, 0.1823, 0.3416], ["H", "2i", 0.3603, 0.1997, 0.0319], ["H", "2i", 0.4251, 0.7059, 0.7493], ["N", "2i", 0.064, 0.2473, 0.9567], ["N", "2i", 0.1387, 0.7621, 0.6769], ["N", "2i", 0.2702, 0.7004, 0.1139], ["Cl", "2i", 0.3815, 0.2353, 0.6419]]}}, "values": {"formation_energy_eV_per_atom": 0.04, "energy_above_hull_meV_per_atom": 349, "cohesive_energy_eV_per_atom": 5.05, "band_gap_eV": 2.98, "gap_is_direct": false, "least_direct_gap_eV": 2.99, "density_g_per_cm3": 1.78, "volume_Å3_per_atom": 10.24, "magnetic_order": "none", "dimensions_of_bonding": 0, "is_polar": false, "nearest_neighbours_Å": {"C–H": 1.08, "C–N": 1.32, "C–Cl": 1.69}, "neighbours": {"C1, C2, C5 and C6": "1 H at 1.08 Å, 1 N at 1.32 to 1.37 Å and 1 C at 1.36 to 1.40 Å (N–C–C 111 to 124°)", "C3": "1 N at 1.37 Å, 1 C at 1.39 Å (N–C–C 106°) and 1 Cl at 1.69 Å", "C4": "2 N at 1.33 and 1.40 Å and 1 C at 1.40 Å", "H1, H2, H3 and H4": "1 C at 1.08 Å", "N1": "3 C (2 at 1.37 and 1 at 1.40 Å)", "N2 and N3": "2 C at 1.32 to 1.36 Å (106 to 118° apart)", "Cl": "1 C at 1.69 Å"}, "lowest_mixture_of_other_formulas": [{"formula": "NH4Cl", "space_group": "P-43m", "share_of_atoms": 0.429, "formation_energy_eV_per_atom": -0.706, "structure_is_from": "the Materials Project"}, {"formula": "C", "share_of_atoms": 0.429}, {"formula": "N2", "space_group": "P4_2/mnm", "share_of_atoms": 0.143, "formation_energy_eV_per_atom": -0.047, "structure_is_from": "the Materials Project"}], "energy_above_that_mixture_meV_per_atom": 349}, "measured": ["Measured at 100 K: a = 6.376 Å, b = 7.080 Å, c = 7.992 Å, α = 63.81°, β = 70.83° and γ = 70.16° (Rodriguez et al., Journal of the American Chemical Society, 2014; COD 4121752). The relaxed volume is 3.6% smaller. In the measured cell, the relaxed fractional coordinates put every atom but H within 0.04 Å of its measured place, and every H within 0.17 Å. A measured place of H is often rough, above all where it was found with X-rays, which hardly see H and put it too near the atom that it is bonded to.", "Measured: volume 10.63 Å³/atom (100 K, diffraction)."], "notes_on_the_results": {"notes": ["The strongest bonds, judged by their lengths, form separate C₆H₄N₃Cl groups, and the shortest contact between those is H–N at 2.30 Å. Between atoms other than H it is N–Cl at 3.21 Å.", "Another structure of this formula, in space group P2_1/c, made of separate C₆H₄N₃Cl molecules whose atoms are bonded differently, lies 42 meV per atom below the crystal. That structure has a formation energy of −0.003 eV per atom and 11.1 Å³ per atom, and is listed with 56 atoms in its primitive cell. On its own mesh of k-points, that structure's gap is 2.9 eV in r²SCAN+rVV10.", "No moments survive from a start with parallel spins.", "The band gap is indirect, from the zone-boundary point k = (0.5, 0.5, 0.5) to a point near k = (0.55, 0.43, 0.29). At their nearest, the two edges' k-points lie 0.20 Å⁻¹ apart. The least direct gap lies at the zone-boundary point k = (0.5, 0.5, 0.5). Here k is in the reciprocal axes of the conventional cell."]}, "run_times": {"relaxation_and_ground_state": ["The learned potential PET-MAD, first guess at the structure, which DFT may not use (28 atoms): 29 s on 4 vCPUs (AMD EPYC).", "r²SCAN+rVV10 single point (28 atoms, 36 k-points, spin-polarised): 9 s on 16 vCPUs (AMD EPYC).", "r²SCAN+rVV10 relaxation, 3 runs (28 atoms): from 7 s (36 k-points, 2 steps) to 18 s (36 k-points, 13 steps) on 16 vCPUs (AMD EPYC), summing to 39 s.", "r²SCAN+rVV10 single point with band energies, 3 runs (28 atoms, 36 k-points): from 6 s (bands at 15 k-points) to 10 s (bands at 156 k-points) on 16 vCPUs (AMD EPYC), summing to 24 s.", "Together these used 21 vCPU-minutes."]}}